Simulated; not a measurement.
{"formula": "MgV2O6", "space_group": "Pbcn", "property": "point defect", "of": {"defect": "O vacancy", "site": ["O", "8d", 0.0837, 0.1219, 0.6022]}, "method": {"name": "HSE06 supercell at one k-point, with the atoms held where r²SCAN left them after a search in PBEsol, and corrected for its size", "program": "VASP 6.6.1, with our DFT code for the band gap and the permittivities, and pydefect 0.10.1 for the correction", "known_error": "Seven anion vacancies' levels were 0.5 eV from measured ones on average."}, "notes": ["In such a compound of V, HSE06's gap may be too wide as well as too narrow, and the levels' depths err with it.", "The remaining notes are on the crystal's structure and ground state.", "A real form can lie above another if it is made at high pressure or temperature. DFT can also misrank two forms, as r²SCAN puts rutile above anatase, and hcp Co above bcc.", "In our tests on thirteen oxides of pentavalent V, the gap in r²SCAN was from 13% narrower than the measured one to 30% wider, and more often wider."], "caution": "Some of these results are doubtful; see the notes after them.", "structure": {"cell": {"a": 13.548, "b": 5.57, "c": 4.8}, "sites": [["Mg", "4c", 0, 0.1825, 0.25], ["V", "8d", 0.1624, 0.3154, 0.7452], ["O", "8d", 0.0837, 0.1219, 0.6022], ["O", "8d", 0.0986, 0.401, 0.0476], ["O", "8d", 0.2464, 0.3617, 0.4021]], "relaxed_in": "r²SCAN", "starting_structure": "a calculated one from the Materials Project"}, "values": {"host_band_gap_eV": 3.56, "stable_charges": [2, 1, 0], "further_charges_may_be_stable": true, "transition_levels": [{"charges": "+2/+1", "above_valence_band_eV": 2.13, "below_conduction_band_eV": 1.43}, {"charges": "+1/0", "above_valence_band_eV": null, "below_conduction_band_eV": null}]}, "ground_state": {"method": "r²SCAN", "program": "our DFT code", "energy_above_hull_meV_per_atom": 21, "magnetic_order": "none"}, "notes_on_the_results": {"notes": ["Charges from +2 to 0 were calculated, in a supercell of 144 atoms whose images lie 11.1 Å apart. There, at one mean-value k-point, away from Γ, VASP relaxed six defect structures with PBEsol, and then, with r²SCAN, the best at each charge that the defect held. A relaxation stops, often at its first step in the second functional, once it is predicted to gain under 4 meV more in the first or 8 meV in the second, and that gain is counted. One that runs out of steps may have up to 50 meV left. The size correction (after Kumagai and Oba) uses a static permittivity of 17 to 29 by axis. Of three sites it is on the one that is lowest at a charge of +2, by 0.18 and 0.32 eV in PBEsol. Its other charges were started only there, and on another site its levels may differ.", "VASP then ran HSE06 on two of the defect's structures and on the perfect cell, with the atoms held. Those are the states that were stable in r²SCAN or might become so, and the hybrid hasn't tested any other charge. The valence-band top is the perfect cell's highest level, moved by r²SCAN's step from its k-point to the true top, and the gap of 3.6 eV is HSE06's by our DFT code.", "As the Fermi level rises through the gap, the defect's charge goes from +2 to +1, then 0. (+2/+1) lies 2.13 eV above the valence-band top and 1.43 eV below the conduction-band bottom. (+1/0) isn't settled: at a charge of 0, a further electron may well be held like the one before it, but this method can't show by how much. It isn't known whether the defect can turn negative.", "Counting from the valence-band top, the study from r²SCAN's energies, in the same gap, has (+2/+1) at 2.57 eV; (+1/0) not settled. That study's energy at a charge of +1 isn't plain r²SCAN's, whose self-interaction tends to spread a carrier. The trapped electron's energy is taken from its orbital, as calculated in the same structure without that carrier.", "At a charge of +2, its nearest V (at first 1.66 Å away) moves about 0.55 Å outwards. At a charge of +1, with one unpaired electron and 81% of the atoms' spin on one V, its nearest V (at first 1.66 Å away) moves about 0.5 Å outwards.", "At a charge of +2, HSE06 leaves a force of 0.9 eV/Å, net of any in the perfect cell, on an atom, so that state might gain up to some tenths of an eV by relaxing. With self-interaction taken out, the study in r²SCAN traps an electron 0.99 eV from the conduction-band bottom, at a charge of +1. Methods can differ by half an eV or more on such a carrier, even on one structure.", "The remaining notes are on the crystal's structure and ground state.", "The crystal lies 21 meV per atom above another structure of this formula, one built by analogy with a form of NiV₂O₆, in space group C2/c.", "Another structure of this formula, a measured one (COD 1522587) in space group C2/m, lies 8 meV per atom below the crystal."]}, "run_times": {"this_property": ["Our DFT code, r²SCAN single point (36 atoms, 24 k-points): 20 s on 4 vCPUs (AMD EPYC).", "Our DFT code, HSE06 single point with band energies (36 atoms, 24 k-points, bands at 2 k-points): 2.7 min on 16 vCPUs (AMD EPYC).", "Our DFT code, r²SCAN single point with band energies (36 atoms, 64 k-points, bands at 4 k-points): 12 s on 16 vCPUs (AMD EPYC).", "Our DFT code, r²SCAN DFPT Γ-point phonons, permittivity and Born charges with their ground state (36 atoms, 40 k-points, further k-points of its own for the field's response): 2.1 min on 16 vCPUs (AMD EPYC).", "pydefect, finite-size charge corrections, 11 runs: 3 to 8 s each on 4 vCPUs (AMD EPYC), summing to 41 s.", "Its runs, timed or not, include those on the perfect crystal, and the semilocal search for the defect's structures."]}}